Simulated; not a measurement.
{"formula": "InTeI", "space_group": "P2_1/c", "property": "refractive index and optical absorption", "method": {"name": "r²SCAN+rVV10 by independent particles, moved to HSE06's gap, without excitons, local fields, phonons or spin–orbit coupling", "program": "dft", "known_error": "In our tests on 54 crystals with direct gaps over 1.2 eV, it missed the refractive index measured below the gap by 3% on average, while Abbe numbers were about a quarter too high, and absorption near the edge was often only half the measured."}, "notes": ["Local fields would lower the index and the absorption most for light polarised perpendicular to its layers. In our tests on four layered semiconductors, that index less the one within the layers was 0.2 to 0.6 too high, so a large birefringence may be half the real one, and a small one many times too small or of the wrong sign. If p, d or f levels of Te and I form a band edge, spin–orbit coupling mixes them, which can brighten a weak or forbidden transition, though not one that parity forbids, and can shrink the spread between polarisations.", "The onsets share the error of HSE06's gap. In our tests on 150 semiconductors to which it gave 1 to 4 eV, HSE06 missed the measured gap by 0.3 eV on average, and was up to about 1 eV too narrow in ionic ones.", "The remaining notes are on the crystal's structure and ground state.", "The gap in r²SCAN+rVV10 is typically 20 to 30% too narrow, by our tests.", "With spin–orbit coupling a gap in r²SCAN+rVV10 is usually too narrow, so it needn't be nearer the real one than the gap without."], "caution": "Some of these results are doubtful; see the notes after them.", "values": {"refractive_index_at_long_wavelengths": 2.55, "electronic_permittivity": 6.5, "refractive_index_at_589_nm": 2.85, "refractive_index_at_589_nm_by_polarisation": {"nearly perpendicular to the bc plane": 2.73, "at 10° from c": 2.84, "along b": 2.98}, "birefringence_at_long_wavelengths": 0.166, "birefringence_at_589_nm": 0.25, "abbe_number": null, "onset_of_direct_absorption_at_1_per_μm_eV": 2.54, "onset_above_band_gap_eV": 0.14, "onset_of_direct_absorption_at_10_per_μm_eV": 2.87, "direct_absorption_at_589_nm_per_μm": 0, "efficiency_of_an_ideal_solar_cell_0.5_μm_thick_by_direct_absorption_percent": 11.4}, "structure": {"cell": {"a": 8.061, "b": 7.739, "c": 8.412, "beta": 116.94}, "sites": [["In", "4e", 0.0327, 0.1957, 0.3874], ["Te", "4e", 0.1921, 0.6384, 0.9348], ["I", "4e", 0.3362, 0.1101, 0.1004]], "relaxed_in": "r²SCAN+rVV10", "starting_structure": "a measured one from the Crystallography Open Database"}, "ground_state": {"method": "r²SCAN+rVV10", "program": "dft", "energy_above_hull_meV_per_atom": 0, "magnetic_order": "none"}, "notes_on_the_results": {"notes": ["Every transition is moved up by 0.45 eV, which makes the least direct gap 2.41 eV, as in HSE06. That is also its band gap.", "The transition across r²SCAN+rVV10's least direct gap, at Γ, is forbidden or nearly so: its Kane energy 2|p|²/m is under 0.01 eV. The first transition at that point whose mean Kane energy is 1 eV or more lies 0.11 eV higher.", "Some polarisation reaches 1 per μm at 2.51 eV, and at 2.65 eV all of them do, a spread of 0.14 eV. The first polarisation lies at 12° from a and the last nearly perpendicular to the ab plane, 85° apart.", "Up to 9 eV, the mean ε₂, smoothed, has peaks of 9.0 at 3.7 eV and 9.7 at 5.9 eV.", "The mean index rises by 0.4160 from 656 to 486 nm, for an Abbe number of 4.5, which doesn't count, since the crystal absorbs at or near those wavelengths.", "Sunlight (AM1.5G) offers 7.4 mA/cm² above the band gap of 2.41 eV, of which a film 500 nm thick on a mirror, with no reflection at its front, absorbs 5.9. With only the radiative loss of a perfect absorber with that gap, a film's efficiency would be 11.4%.", "Spin–orbit coupling, which is left out, narrows the least direct gap by 0.31 eV, and may move the onsets by as much. The absorption at 589 nm could then be much stronger. A solar cell's efficiency could be far from this one."]}, "run_times": {"this_property": ["HSE06 single point with band energies (12 atoms, 3×3×3 k-mesh, bands at 7 k-points): 31 s on 16 vCPUs (AMD EPYC).", "r²SCAN+rVV10 single point with independent-particle optics, 2 runs (12 atoms, 36 k-points): 49 s (1 k-point for the optics, 26 empty bands) and 20 min (79 empty bands) on 4 vCPUs (AMD EPYC).", "Together these used 93 vCPU-minutes."]}}